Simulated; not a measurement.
{"formula": "LaSeF", "space_group": "P6_3/mmc", "property": "Bader charges", "method": {"name": "r²SCAN, with Bader's analysis of the density", "program": "our DFT code", "known_error": "In our tests on over 100 crystals, our DFT code's and VASP's mean charges of an element differed by 0.01 e in the median, and by about 0.3 e at most, in perchlorates, where our DFT code's match a calculation with all the electrons."}, "notes": ["A Bader charge is not an oxidation state: in a salt it's usually smaller, and in an alloy it also counts how the atoms share the space.", "Our own script averages the atoms' charges, and gives any maximum of the density on a bond between two like atoms of a non-metal or metalloid to those atoms.", "The remaining notes are on the crystal's structure and ground state.", "The gap in r²SCAN is typically 20 to 30% too narrow, by our tests."], "caution": "The crystal's structure or ground state is in some doubt; see the notes after the results.", "values": {"mean_charges_e": {"La": 2.08, "Se": -1.25, "F": -0.83}, "mean_basin_volumes_Å3": {"La": 19.8, "Se": 31.9, "F": 12.0}}, "structure": {"cell": {"a": 4.223, "c": 8.246}, "sites": [["La", "2c", "1/3", "2/3", 0.25], ["Se", "2a", 0, 0, 0], ["F", "2d", "1/3", "2/3", 0.75]], "relaxed_in": "r²SCAN", "starting_structure": "a calculated one from the Materials Project"}, "ground_state": {"method": "r²SCAN", "program": "our DFT code", "energy_above_hull_meV_per_atom": 0, "magnetic_order": "none"}, "notes_on_the_results": {"notes": ["The remaining notes are on the crystal's structure and ground state.", "Only estimates put some other structures of this formula higher, so one may still be lower. They rest partly on a stored DFT result in our DFT code's r²SCAN+D4, shifted by a fit to the scale of our DFT code's r²SCAN, and partly on structures that a learned potential relaxed, and DFT didn't."]}, "run_times": {"this_property": ["Our DFT code, r²SCAN single point with Bader charges (6 atoms, 405 k-points): 3 s on 4 vCPUs (AMD EPYC)."]}}